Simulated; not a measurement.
{"formula": "K4P3", "space_group": "Cmcm", "property": "Seebeck coefficient against doping and temperature", "of": {"carriers": "electrons"}, "method": {"name": "Boltzmann equation at a constant relaxation time, on HSE06's bands with spin–orbit coupling, as our own script fitted them to its levels and r²SCAN's", "program": "The DFT code and BoltzTraP2 26.3.1", "known_error": "In our tests on five undoped semimetals at 300 K, it had the wrong sign in two, and missed the measured coefficients by 8 to 79 μV/K, while it gave another, Fe₂VAl, a false gap of about 1 eV. In later tests with the DFT code on ScAs and WSi₂, whose bands overlap by over 1 eV, it had the right signs, and missed their small coefficients by up to 7 μV/K. Our only test on a doped crystal whose bands overlap by over 0.1 eV in r²SCAN was Cu₃SbSe₄, which is really a semiconductor, and there it missed measured coefficients by up to 370 μV/K. Our checks add no k-points between the lines that a note describes, so a value can occasionally be off by several times what they show, above all where many bands cross near an edge, as in a supercell."}, "notes": ["Each mass is that of one parabolic band with as many electrons and the same conductivity or Seebeck coefficient. Those are of the electrons alone, and count the undoped crystal's own among them. The Seebeck mass is null where no such band was found.", "While one sign of carrier conducts, the coefficient depends on how the relaxation time changes with energy, and not on its length. The second set of values has scattering in proportion to the density of states, which in doped crystals missed measurements by more, nearly always falling short, and sometimes had the wrong sign. Among undoped semimetals it had the measured sign in CoSi, NbP, NbAs, TaAs and ScAs, but on r²SCAN's bands not in Fe₂VAl.", "The highest power factor is sought among the dopings of 10¹⁷ to 10²¹ per cm³ that give the coefficient the carriers' own sign, and leave the Fermi level within 0.5 eV of the overlap.", "Doping only moves the Fermi level in the static crystal's bands, which is crude at 10²¹ per cm³. Phonon drag and polarons are left out, and whether the crystal can be so doped or so heated isn't calculated."], "caution": "Some of these results are doubtful; see the notes after them.", "values": {"net_doping_per_cm3": [1e+18, 1e+19, 1e+20, 1e+21], "seebeck_coefficient_microvolt_per_K": {"300 K": [0, 0, 0, 2], "600 K": [0, 0, 0, 5], "900 K": [0, 0, 1, 9]}, "seebeck_coefficient_with_scattering_by_density_of_states_microvolt_per_K": {"300 K": [-6, -6, -5, 4], "600 K": [-11, -11, -10, 7], "900 K": [-10, -10, -9, 9]}, "seebeck_coefficient_by_axis_microvolt_per_K": {"a": {"300 K": [-3, -3, -3, 1], "600 K": [-7, -7, -6, 3], "900 K": [-10, -10, -9, 6]}, "b": {"300 K": [null, null, null, null], "600 K": [null, null, null, -38], "900 K": [null, null, null, -54]}, "c": {"300 K": [37, 37, 37, 29], "600 K": [75, 75, 75, 52], "900 K": [97, 97, 97, 76]}}, "conductivity_over_relaxation_time_1e18_per_ohm_m_s": {"300 K": [49, 49, 49, 48], "600 K": [49, 49, 49, 48], "900 K": [48, 48, 48, 47]}, "conductivity_over_relaxation_time_by_axis_1e18_per_ohm_m_s": {"a": {"300 K": [130, 130, 130, 140], "600 K": [130, 130, 130, 130], "900 K": [130, 130, 130, 130]}, "b": {"300 K": [null, null, null, null], "600 K": [null, null, null, 2.7], "900 K": [null, null, null, 2.8]}, "c": {"300 K": [12, 12, 11, 6.2], "600 K": [13, 13, 12, 7.1], "900 K": [15, 15, 14, 8.5]}}, "undoped_seebeck_coefficient_microvolt_per_K": {"300 K": 0, "600 K": 0, "900 K": 0}, "undoped_seebeck_coefficient_with_scattering_by_density_of_states_microvolt_per_K": {"300 K": -6, "600 K": -11, "900 K": -10}, "undoped_seebeck_coefficient_by_axis_microvolt_per_K": {"a": {"300 K": -3, "600 K": -7, "900 K": -10}, "b": {"300 K": null, "600 K": null, "900 K": null}, "c": {"300 K": 37, "600 K": 75, "900 K": 97}}, "undoped_conductivity_over_relaxation_time_1e18_per_ohm_m_s": {"300 K": 49, "600 K": 49, "900 K": 48}, "undoped_conductivity_over_relaxation_time_by_axis_1e18_per_ohm_m_s": {"a": {"300 K": 130, "600 K": 130, "900 K": 130}, "b": {"300 K": null, "600 K": null, "900 K": null}, "c": {"300 K": 12, "600 K": 13, "900 K": 15}}, "undoped_carriers_of_each_sign_per_cm3": {"300 K": 2.2e+21, "600 K": 2.2e+21, "900 K": 2.1e+21}, "fermi_level_above_the_conduction_band_bottom_eV": {"300 K": [0.45, 0.45, 0.46, 0.59], "600 K": [0.45, 0.45, 0.46, 0.59], "900 K": [0.45, 0.45, 0.47, 0.59]}, "conductivity_mass_in_electron_masses": {"300 K": [3.0, 3.0, 3.1, 3.5], "600 K": [3.0, 3.0, 3.0, 3.5], "900 K": [2.9, 3.0, 3.0, 3.5]}, "seebeck_mass_in_electron_masses": {"300 K": [null, null, null, 0.3], "600 K": [0.21, 0.21, 0.21, 0.22], "900 K": [0.23, 0.23, 0.22, 0.14]}, "highest_power_factor_over_relaxation_time_1e10_W_per_m_K2_s": {"300 K": null, "600 K": null, "900 K": null}, "doping_at_that_power_factor_per_cm3": {"300 K": null, "600 K": null, "900 K": null}, "seebeck_coefficient_at_that_power_factor_microvolt_per_K": {"300 K": null, "600 K": null, "900 K": null}, "overlap_of_these_bands_eV": 1.11}, "structure": {"cell": {"a": 4.96, "b": 11.22, "c": 14.744}, "sites": [["K", "4a", 0, 0, 0], ["K", "4c", 0, 0.0191, 0.25], ["K", "8f", 0, 0.3077, 0.1102], ["P", "4c", 0, 0.7151, 0.25], ["P", "8f", 0, 0.385, 0.6234]], "relaxed_in": "r²SCAN+rVV10", "starting_structure": "a measured one from the Crystallography Open Database"}, "ground_state": {"method": "r²SCAN+rVV10", "program": "dft", "energy_above_hull_meV_per_atom": 6, "magnetic_order": "none"}, "notes_on_the_results": {"notes": ["The bands are r²SCAN's, corrected by a fit to HSE06's own levels at 36 k-points. Near the edges the fit misses a point that is left out of it by about 3 meV, on average.", "The bands have an overlap of 1.11 eV, against an overlap of 0.88 eV in r²SCAN with spin–orbit coupling. A narrow gap or an overlap can change much with the method, and these results with it.", "The sums count the calculated bands' states within 1.2 eV of the band edges, with BoltzTraP2's limit on the Fermi function's argument (fd._FD_XMAX) set to 60. For the second set, our script finds the mean squared velocity at each energy in bins of 0.005 meV, on up to eight randomly shifted k-meshes.", "BoltzTraP2 interpolated the bands from 2,953 k-points that symmetry leaves distinct, and misses further points in and around the overlap by about 2 meV. The crystal's lattice planes lie up to 14.7 Å apart, so each k-point near a band edge was put on a line of 16 across the zone, at right angles to those planes. As a check, the sums were repeated with lines of half as many, and with a Fourier series that is smoother from one line to the next, and on a coarser mesh of the interpolated bands, each time with other random shifts. That changes the given tables of Seebeck coefficients and conductivities by 4% or less, with a coefficient's size taken as at least 86 μV/K and at most 500. Any that it changes by over 5%, or doesn't give, is null, as is an axis's coefficient wherever its conductivity is. So is any mass or power factor that rests on one, or itself changes by over 10%, or whose best doping isn't settled. The values along an axis are null wherever it conducts under 2% as well as the best, since the fit's errors of a few meV can exceed the bands' own dispersion along it.", "If the real crystal has a gap, even HSE06 may leave it too narrow or closed, since the structure was relaxed without one, which can move the bonds that set it.", "The undoped crystal's own electrons and holes change the coefficient by 10 μV/K or more up to 10²⁰ per cm³ at 300 K, up to 10²¹ at 600 K and up to 10²¹ at 900 K, and the second set's often at heavier doping and lower temperature too. Those values, of which some even have their sign reversed, hang on the overlap, and on giving electrons and holes the same relaxation time.", "The undoped values hang on the overlap, and the coefficient above all on the assumption that electrons and holes have the same relaxation time.", "The values without an axis are for grains of all orientations side by side. It can conduct under 5% as well along b and along c as it does at best, so the coefficient there is of little use, and a few carriers of the other sign can set it."]}, "run_times": {"this_property": ["r²SCAN single point (14 atoms, 24 k-points): 8 s on 4 vCPUs (AMD EPYC).", "r²SCAN single point (14 atoms, 240 k-points): 10 s on 16 vCPUs (AMD EPYC).", "r²SCAN single point with band energies (14 atoms, 120 k-points, bands at 124 k-points): 17 s on 16 vCPUs (AMD EPYC).", "r²SCAN+SOC single point with band energies, 9 runs (14 atoms, 180 k-points): from 20 s (bands at 14 k-points) to 74 s (bands at 130 k-points) on 16 vCPUs (AMD EPYC), summing to 6.7 min.", "Gaussian-process model of a hybrid's correction to the bands, 3 runs: 1 s each on 4 vCPUs (AMD EPYC), summing to 3 s.", "HSE06+SOC single point with band energies, 2 runs (14 atoms, 12 k-points, light settings): 70 s (bands at 12 k-points) and 1.8 min (bands at 18 k-points) on 16 vCPUs (AMD EPYC).", "r²SCAN+SOC single point with band energies, 18 runs (14 atoms, 180 k-points): from 66 s (bands at 131 k-points) to 5.5 min (bands at 132 k-points) on 16 vCPUs (Intel Xeon), summing to 53 min.", "BoltzTraP2, band interpolation and Boltzmann transport, 4 runs (14 atoms, 12 bands): from 41 s (2,005 irreducible k-points) to 78 s (2,953 irreducible k-points) on 4 vCPUs (AMD EPYC), summing to 4.2 min.", "Together these used 17 vCPU-hours."]}}